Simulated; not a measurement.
{"formula": "Pu3PN3", "space_group": "R-3", "property": "effective masses", "method": {"name": "r²SCAN without spin–orbit coupling or phonons, as the bare bands' conductivity masses, averaged over each edge's carriers at 300 K", "program": "The DFT code and BoltzTraP2 26.3.1"}, "notes": ["A carrier's mass is the harmonic mean over directions.", "The distance to the next band is the least at one k-point, among the states within 0.1 eV of the edge.", "A density-of-states mass is that of one band with both spins which would hold as many carriers.", "The moments are held in their order, which a real crystal may have lost at 300 K. Another order, even of nearly the same energy, can halve or double a heavy mass.", "In reality an actinide's 5f bands are much changed by spin–orbit coupling and by correlation, which are left out, so the figures for any edge that is made of them are only a rough guide.", "The remaining notes are on the crystal's structure and ground state.", "A partly filled 5f shell has several states in r²SCAN, and a calculation can end in one that is up to 0.1 eV per atom above the lowest, with another gap and another ranking of the magnetic orders.", "r²SCAN puts the filled 5f levels of plutonium too high and the empty ones too low, so the real gap may be much wider than r²SCAN's. Spin–orbit coupling, which is left out, splits the 5f bands of plutonium, and may change the band gap markedly.", "r²SCAN can choose the wrong magnetic order, or give one to a crystal that really has none."], "caution": "Some of these results are doubtful; see the notes after them.", "structure": {"cell": {"a": 6.659, "c": 19.985}, "sites": [["Pu", "18f", 0.0037, 0.3526, 0.4027], ["P", "6c", 0, 0, 0.1663], ["N", "18f", 0.0068, 0.3235, 0.6237]], "relaxed_in": "r²SCAN", "starting_structure": "a calculated one from the Alexandria database"}, "values": {"electron_mass_mₑ": 3.3, "electron_masses_by_direction_mₑ": {"in the ab plane": 4.2, "along c": 2.3}, "electron_density_of_states_mass_mₑ": 1.4, "effective_density_of_conduction_states_at_300_K_per_cm3": 4.4e+19, "conduction_bottom_at": "Γ", "distance_to_the_next_conduction_band_of_its_spin_eV": 0.17, "distance_to_the_conduction_bottom_of_the_other_spin_eV": 0.78, "hole_mass_mₑ": 4.5, "hole_masses_by_direction_mₑ": {"in the ab plane": 4.9, "along c": 3.9}, "hole_density_of_states_mass_mₑ": 2.4, "effective_density_of_valence_states_at_300_K_per_cm3": 9.5e+19, "valence_top_at": "Γ", "distance_to_the_next_valence_band_of_its_spin_eV": 0.09, "distance_to_the_valence_top_of_the_other_spin_eV": 0.71}, "ground_state": {"method": "r²SCAN", "program": "dft", "energy_above_hull_meV_per_atom": 65, "magnetic_order": "ferromagnetic", "kind_of_order_is_decided_in_this_method": false}, "notes_on_the_results": {"notes": ["The gap of these bands, 0.15 eV, is well under HSE06's, 0.78, so their edges may be other states than the real ones, or have other shapes.", "The remaining notes are on the crystal's structure and ground state.", "The ground state's moments on plutonium are the spins alone, without the orbital moments that spin–orbit coupling brings. The real moments on plutonium, and their order, may be quite different, or they may vanish.", "The magnetic order is undecided, since the states that were compared may fill their orbitals differently."], "on_the_method": {"known_error": "We have no test on magnets or on bands as narrow as its electrons' and holes', whose masses depend strongly on the functional, and whose real carriers often hop as small polarons."}}, "run_times": {"this_property": ["r²SCAN single point with band energies, 5 runs (14 atoms, 432 k-points, spin-polarised): from 7.6 min (bands at 87 k-points) to 13 min (bands at 282 k-points) on 16 vCPUs (Intel Xeon), summing to 53 min.", "BoltzTraP2, band interpolation and Boltzmann transport (14 atoms, 12 bands, 388 irreducible k-points): 8 s on 4 vCPUs (AMD EPYC).", "Together these used 14 vCPU-hours."]}}